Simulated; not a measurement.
{"formula": "Ca5As3", "space_group": "P6_3/mcm", "property": "surface energy and work function", "of": {"face": "(1 0 -1 1)", "terminations": ["CaAs, with Ca at 0.41 Å beneath it as cut", "Ca, with As at 0.13 Å beneath it as cut"]}, "method": {"name": "r²SCAN+rVV10 on a slab", "program": "dft", "known_error": "In our r²SCAN tests on four faces of Fe and Ni, work functions were 0.25 to 1.0 eV too low, and Fe's mean surface energy matched measurement; other magnets' are untested."}, "notes": ["The slab was started in the crystal's magnetic order, and no other was tried at the face.", "The surface stress is rough: in our test on one face of a metal, it went from 0.8 to 1.9 N/m with the mesh and the thickness.", "The slab's two sides differ, so its energy and stress are their means, and any pair of numbers is in the order of the terminations.", "The slab is bare and stoichiometric. A learned potential (PET-OMat) chose its cut and starting positions, from which r²SCAN+rVV10 relaxed it, with its middle held. A reconstruction may have been missed, and no other thickness was tried."], "caution": "The crystal's structure or ground state is in some doubt; see the notes after the results.", "values": {"mean_surface_energy_J_per_m2": 0.92, "work_function_eV": [3.13, 2.5], "mean_tensile_surface_stress_averaged_over_directions_N_per_m": -0.3, "outer_atoms_move_out_from_slab_middle_A": [{"As": -0.08, "Ca": -0.38}, {"Ca": 0.12}]}, "structure": {"cell": {"a": 8.458, "c": 6.722}, "sites": [["Ca", "4d", "1/3", "2/3", 0], ["Ca", "6g", 0.2538, 0, 0.25], ["As", "6g", 0.6106, 0, 0.25]], "relaxed_in": "r²SCAN+rVV10", "starting_structure": "a calculated one from the Materials Project", "slab": {"atoms": 48, "thickness_A": 14.9, "surface_cell": {"a": 8.46, "b": 10.8, "gamma": 67.0}}}, "ground_state": {"method": "r²SCAN+rVV10", "program": "dft", "energy_above_hull_meV_per_atom": 0, "magnetic_order": "ferromagnetic", "kind_of_order_is_decided_in_this_method": false}, "notes_on_the_results": {"notes": ["The cut breaks 14.3 Ca–As (2.90 to 3.11 Å) bonds per nm², besides 7.1 Ca–As (3.55 Å) contacts, for the two new faces together.", "Another cut of this face gives 0.91 J/m².", "The remaining notes are on the crystal's structure and ground state.", "The magnetic order is undecided, since a rougher run with opposed spins, which are slight within the atomic spheres, ended near or below parallel spins and wasn't followed up. DFT often gives a metal weak moments that the real one lacks, so this one's may not be real."]}, "run_times": {"this_property": ["The learned potential PET-OMat, first guess at the structure, which DFT may not use (16 atoms): 14 s on 4 vCPUs (AMD EPYC).", "The learned potential PET-OMat, screening and relaxations of candidate slabs, 3 runs (at most 96 atoms): from 1.8 min (1 face) to 5.7 min (12 faces) on 16 vCPUs (AMD EPYC), summing to 9.7 min.", "r²SCAN+rVV10 relaxation in a fixed cell, 6 runs (spin-polarised, cell with vacuum): from 65 s (32 atoms, 25 k-points, 6 steps) to 12 min (48 atoms, 20 k-points, 6 steps) on 16 vCPUs, summing to 25 min.", "r²SCAN+rVV10 single point, 8 runs (spin-polarised): from 44 s (16 atoms, 490 k-points) to 3.6 min (48 atoms, 35 k-points, cell with vacuum) on 16 vCPUs, summing to 18 min.", "r²SCAN+rVV10 single point with band energies (32 atoms, 49 k-points, bands at 7 k-points, spin-polarised, cell with vacuum): 3.5 min on 16 vCPUs (Intel Xeon).", "Together these used 15 vCPU-hours.", "These runs were for 5 cuts of its faces together."]}}